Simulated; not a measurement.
{"formula": "NaAgMnBr6", "space_group": "P312", "property": "magnetic ground state among collinear orders", "method": {"name": "r²SCAN+U+rVV10 (U = 1.7 eV on Mn)", "program": "dft", "known_error": "On oxides and halides with a U in our tests, it told rightly whether a magnet has a net moment or is an antiferromagnet in 158 of 184, missed measured ordered moments by 0.3 μB on average, and gave an order to 10 of 11 that really have none. Its competing phases and elements may have used any of our builds. Put on one zero, their energies agreed within 0.13 meV per atom in nine of ten, but about one magnetic run in fifty ended in another state."}, "notes": ["The moments are spins alone, and a site's is that within a sphere whose radius is about 0.4 of its atom's shortest bond."], "caution": "Some of these results are doubtful; see the notes after them.", "structure": {"cell": {"a": 6.75, "c": 6.4}, "sites": [["Na", "1a", 0, 0, 0], ["Ag", "1d", "1/3", "2/3", 0.5], ["Mn", "1f", "2/3", "1/3", 0.5], ["Br", "6l", 0.3614, 0.0042, 0.7386]], "relaxed_in": "r²SCAN+U+rVV10 (U = 1.7 eV on Mn)", "starting_structure": "a calculated one from the Alexandria database"}, "values": {"magnetic_order": "antiferromagnetic", "kind_of_order_is_decided_in_this_method": true, "net_moment_μB_per_formula_unit": 0.0, "site_moments_μB": {"Ag": [0.43, -0.43], "Mn": [4.43, -4.43], "Br": [0.15, -0.15]}, "list_of_orders": [{"order": "the ground state's order (spins opposed in all of the Mn–Mn pairs at 6.40 Å and none at 6.75 Å)", "energy_meV_per_magnetic_atom": -3.6}, {"order": "parallel spins on Mn with Ag opposed", "energy_meV_per_magnetic_atom": 0}, {"order": "spins opposed in none of the Mn–Mn pairs at 6.40 Å and 2/3 at 6.75 Å", "energy_meV_per_magnetic_atom": 24}, {"order": "spins opposed in half of the Mn–Mn pairs at 6.40 Å and 2/3 at 6.75 Å", "energy_meV_per_magnetic_atom": 27}]}, "ground_state": {"method": "r²SCAN+U+rVV10", "program": "dft", "energy_above_hull_meV_per_atom": 80}, "notes_on_the_results": {"notes": ["By their coarse meshes of k-points, the list's energies can be several meV off.", "Spins are opposed in all of the Mn–Mn pairs at 6.40 Å and in none at 6.75 Å. The spins form alternating (001) layers, 6.4 Å apart.", "This is the lowest state found from 13 collinear starts. The list's distances and energies, per Mn, are from rougher runs with fewer k-points, on the structure relaxed from parallel spins. With the full k-points, and relaxed only where that promised a gain, this state lies 4.1 meV per Mn below the state whose large Mn spins are parallel. Relaxing this order promised next to no gain, so its structure is the one to which the parallel start relaxed. The list leaves out further states, from +31 up.", "The electrons with a U may settle in several states, and this is the lowest that a search found in this cell.", "The crystal has moments on Ag, which has no U, and in our tests on such compounds so narrow a gap in r²SCAN+U+rVV10 was typically a seventh of HSE06's."]}}